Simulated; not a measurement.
{"step": "Al(CH3)2F* → Al(CH3)F* + CH3*", "face": "Ni₂Al₃(10-11)", "about": "Part of a network of reactions for the thermal atomic layer deposition of Ni2Al3 on itself. The slab was cut from the crystal at rev-vdW-DF2's lattice (a = 4.023, c = 4.895 Å), and is 8.5 Å thick, with its lowest 56% of atoms held and Al outermost. In rev-vdW-DF2 it had the lowest surface energy of 27 endings of 9 low-index faces that aren't polar, each in its smallest cell, at chemical potentials midway between those of the film's equilibria with its two neighbouring solids. In rev-vdW-DF2's tests of this slab with Cl, CO and an adatom, a finer k-mesh than the energies' moved an energy of adsorption by up to 0.01 eV (0.9%), a wider cell (where the site was the same) by 0.01 eV (0.9%), and more held layers by 0.04 eV (2.9%), where the percentages are of those energies' mean size.", "method": "Plane-wave PAW DFT in our DFT code. rev-vdW-DF2 made the structures and vibrations, from starts that learned potentials proposed, and r²SCAN+rVV10, optB88-vdW and RPBE are single points on those structures. optB88-vdW is close kin to rev-vdW-DF2, so their agreement shows little, and RPBE has no dispersion, so it binds large fragments too weakly. A star marks what is adsorbed. Each fragment is alone in its cell on a clean face, where a film that grows is crowded and rough. Energies are electronic, with no zero-point energy unless they say so. The slab is Al60Ni30, with its lowest 50 atoms held, in a cell of 1.21 nm² by 27.5 Å, with a dipole correction. Its k-mesh is 2×2 shifted for structures and 3×3 for energies, which are extrapolated from a Gaussian smearing of 0.2 eV. Each energy had a search for lower electronic states. rev-vdW-DF2's also tested for a magnet, and the other methods have spin only where it found one. Wavenumbers are with the slab held still, so by the reduced mass the stretch of a bond to one of its atoms is too low, by up to about half where that atom is much the lighter. Reactants and products are each at their lowest found, and apart, from runs that aren't among those timed here. Free molecules and solids were relaxed in rev-vdW-DF2 too, in cells and meshes of their own, and each method has one cutoff for them and the slab. Atoms count as bonded within 1.22 times the sum of their covalent radii plus 0.1 Å, and hollows of different stacking aren't told apart.", "search": "The learned potential PET-MAD began 18 scans and 40 guesses with the bonds half made, and refined the lowest, which it also tried at 24 other places. Another learned potential climbed from 32 copies of the lowest tops. DFT tried 3 of the lowest paths, and a lower one may exist. Moves between sites and conformers are taken to be faster than the step. One calculator jumped between all these structures, which is the likely cause of any warning on its trajectory's energy.", "known_errors": ["Against 15 barriers of small molecules on Ru, Rh, Ir and NiAl, derived from measurements (three are those of functionals that match molecular beams, one of them RPBE), the mean absolute error was 0.41 eV (46% of the mean size) in rev-vdW-DF2, 0.50 (55%) in r²SCAN+rVV10, 0.35 (39%) in optB88-vdW and 0.16 (18%) in RPBE. On average rev-vdW-DF2 put the 7 from the gas 0.56 eV (77%) too low, the 5 splittings on the surface 0.29 eV (31%) too low and the 3 recombinations 0.28 eV (22%) too high. In rev-vdW-DF2, 29 differences between them of over 0.2 eV (0.87 on average) were 58% off, and 86% had the right sign. So rev-vdW-DF2 missed our pass mark (0.2 eV and 25%, with differences under 50% off and 85% right in sign). RPBE met it. Trends between faces are barely tested. No measured case had a halogen, a precursor or a large ligand, or was on Mo or a silicide.", "In all 26 whole reactions that were checked against tabulated enthalpies (of metal halides, carbonyls and RuO₄), all four methods put the way from the gaseous precursor to the film too far uphill, by a mean 1.6 to 1.9 eV a molecule (47% to 57% of the mean size). Their spread doesn't show this error, and how it's shared among the steps is unknown.", "A random 162 steps were searched again on PET-MAD alone, about three times as hard and from another seed. In rev-vdW-DF2 its top was over 0.1 eV lower (about 14% of a typical barrier) in 24, and that much higher in 11. Only 10 of the lower ones were converged saddles that lead to the products, and those were at most 0.5 eV lower.", "As a test of the program alone, VASP made r²SCAN+rVV10 single points on the same structures for 1099 steps of smaller fragments without spin. Its barriers differed from our DFT code's by a mean 0.004 eV (0.6% of their mean size), and by at most 0.03."], "outcome": "The top is a saddle that was converged on DFT's forces, with a negative curvature along its mode. DFT relaxations from its two sides gave the structures before and after it. Those could stop at 0.05 eV/Å, so either may be a shelf and no true minimum.", "top_above_the_reactants_eV": {"rev-vdW-DF2": 0.23, "r²SCAN+rVV10": 0.19, "optB88-vdW": 0.31, "RPBE": 0.38, "range": "0.19 eV, 68% of their mean size (0.12 eV without RPBE)"}, "top_above_the_free_molecule_eV": {"rev-vdW-DF2": -1.47, "r²SCAN+rVV10": -1.67, "optB88-vdW": -1.51, "RPBE": -0.73, "range": "0.94 eV, 70% of their mean size (0.20 eV without RPBE)", "signs": "agree"}, "reaction_energy_eV": {"rev-vdW-DF2": -0.22, "r²SCAN+rVV10": -0.3, "optB88-vdW": -0.17, "RPBE": -0.23, "range": "0.13 eV, 57% of their mean size (0.13 eV without RPBE)", "signs": "agree"}, "rates": {"about": "By transition-state theory, at kT/h over the highest in free energy of the top and the two sides, with no tunnelling, diffusion or count of equivalent paths. Where two fragments meet, a constant is per site, and is to be multiplied by both coverages. The adsorbate's atoms vibrate harmonically on a rigid slab, with imaginary modes and those under 50 cm⁻¹ raised to that, which understates the entropy of what is loosely bound.", "°C": [200, 300, 400], "forward": {"rev-vdW-DF2_zero_point_change_to_the_top_eV": -0.01, "rev-vdW-DF2_prefactor_over_the_top_at_300_°C_per_s": "1.1e+12", "log10_rate_constant_per_s": {"rev-vdW-DF2": [9.6, 10.0, 10.3], "r²SCAN+rVV10": [10.1, 10.4, 10.7], "optB88-vdW": [8.8, 9.4, 9.8], "RPBE": [8.1, 8.8, 9.3], "range": [2.0, 1.6, 1.4], "range_without_RPBE": [1.3, 1.0, 0.9]}}, "backward": {"rev-vdW-DF2_zero_point_change_to_the_top_eV": 0.0, "rev-vdW-DF2_prefactor_over_the_top_at_300_°C_per_s": "1.2e+12", "log10_rate_constant_per_s": {"rev-vdW-DF2": [7.2, 8.1, 8.7], "r²SCAN+rVV10": [6.8, 7.8, 8.4], "optB88-vdW": [7.1, 8.0, 8.6], "RPBE": [5.6, 6.7, 7.5], "range": [1.6, 1.4, 1.2], "range_without_RPBE": [0.4, 0.3, 0.3]}}, "from_the_gas": {"about": "Of an ideal gas that is trapped at every collision, and then either leaves or takes this step, on 15 sites a nm².", "collisions_per_site_and_s_at_10_Pa": [9300.0, 8400.0, 7800.0], "log10_chance_per_collision": {"rev-vdW-DF2": [0.0, 0.0, 0.0], "r²SCAN+rVV10": [0.0, 0.0, 0.0], "optB88-vdW": [0.0, 0.0, 0.0], "RPBE": [0.0, 0.0, -0.2], "range": [0.0, 0.0, 0.2], "range_without_RPBE": [0.0, 0.0, 0.0]}}}, "in_rev-vdW-DF2": {"apart": {"Al(CH3)2F*": "Al to 1 Al; F to 1 Al", "Al(CH3)F*": "Al to 4 Al; F to 1 Al", "CH3*": "C to 1 Al"}, "along_the_path": {"before": {"eV_against_the_top_on_the_structures_mesh": -0.1, "parting_Al1–C2_Å": 2.12, "bonded": "Al to 2 Al; C to 1 Al; F to 1 Al"}, "top": {"eV_against_the_top_on_the_structures_mesh": 0.0, "parting_Al1–C2_Å": 2.62, "bonded": "Al to 4 Al; C to 1 Al; F to 1 Al"}, "after": {"eV_against_the_top_on_the_structures_mesh": -0.3, "parting_Al1–C2_Å": 4.48, "bonded": "Al to 2 Al; C to 1 Al; F to 1 Al"}}, "at_the_top": {"bonds_to_the_slab_Å": {"Al1–Al(s)": [2.68, 2.78, 2.98, 3.17], "C2–Al(s)": [2.08], "F10–Al(s)": [1.87]}, "own_bonds_Å": {"Al1–C6": 1.96, "Al1–F10": 1.86}, "bader_charge_e": -1.13, "bader_charges_e": {"Al1": 1.31, "C2": -0.77, "C6": -0.71, "F10": -0.97}, "work_function_eV": {"clean": 3.87, "with_it": 3.96}, "largest_move_of_a_slab_atom_Å": 0.24, "wavenumbers_cm-1": "102i 52 75 95 116 121 148 149 191 241 359 403 418 552 621 633 651 660 1172 1177 1389 1394 1399 1408 2882 2929 2956 3005 3008 3013", "structure_Å": "Al1 0.00 0.00 2.13; C2 -2.41 1.01 2.25; H3 -3.49 1.24 2.19; H4 -1.97 1.86 2.80; H5 -2.36 0.11 2.89; C6 0.32 0.17 4.06; H7 1.33 -0.16 4.31; H8 0.23 1.22 4.39; H9 -0.40 -0.43 4.64; F10 -0.99 -1.55 1.88; Al(s) 0.64 1.54 0.04; Al(s) -1.41 -2.00 0.12; Al(s) 1.52 -1.01 0.03; Al(s) -2.04 1.00 0.21"}}, "notes": ["No barrier was sought between the gas and its adsorbed state."], "run_times": ["a search for a fragment's poses with the learned potential PET-MAD (100 atoms): 936 s on 16 vCPUs (Intel Xeon).", "a search for a step's saddles with the learned potential PET-MAD (100 atoms): 846 s on 16 vCPUs (AMD EPYC).", "rev-vdW-DF2 search for a saddle and its ends in our DFT code, with the learned potential PET-MAD choosing the steps, 2 runs (100 atoms): 394 to 517 s each on 16 vCPUs (AMD EPYC).", "rev-vdW-DF2 relaxation of a slab in our DFT code (90 atoms): 31 s on 16 vCPUs (AMD EPYC).", "rev-vdW-DF2 single point on a slab in our DFT code, with a search for lower electronic states, 3 runs (90 to 100 atoms): 22 to 678 s each on 16 vCPUs (AMD EPYC, Intel Xeon).", "r²SCAN+rVV10 single point on a slab in our DFT code, with a search for lower electronic states, 2 runs (90 to 100 atoms): 165 to 209 s each on 16 vCPUs (AMD EPYC, Intel Xeon).", "optB88-vdW single point on a slab in our DFT code, with a search for lower electronic states, 2 runs (90 to 100 atoms): 87 to 123 s each on 16 vCPUs (Intel Xeon).", "RPBE single point on a slab in our DFT code, with a search for lower electronic states, 2 runs (90 to 100 atoms): 60 to 205 s each on 16 vCPUs (Intel Xeon).", "searches for saddles and their ends with a learned potential, and not DFT (100 atoms): 31 s on one shared H100.", "rev-vdW-DF2 force constants of an adsorbate by finite differences in our DFT code, 2 runs (100 atoms): 651 to 1,893 s each on 16 vCPUs (Intel Xeon)."]}